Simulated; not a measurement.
{"film": "Ru", "face": "Ru(0001)", "precursor": "RuOF4", "co_reactants": ["(CH3)2NNH2"], "about": "A calculated cycle of thermal atomic layer deposition (ALD), in growth on one face of the film itself, so it says nothing of nucleation on another material. Its values are calculated, and use a measurement only where they say so. The precursor and the process may never have been tried, and volatility wasn't calculated. * marks an adsorbed species, (g) a gas and (s) a solid. Formulas show which atoms are joined, and no multiple bonds.", "caveat": "In rev-vdW-DF2's tests of this slab with Cl, CO and an adatom, a finer k-mesh than the energies' moved an energy of adsorption by up to 0.01 eV (0.5%), a wider cell (where the site was the same) by 0.01 eV (0.6%), and more held layers by 0.07 eV (3.3%), where the percentages are of those energies' mean size.", "series": ["Thermal ALD on Ru(0001) with (CH3)2NNH2, in which the metal's precursor changes", "Thermal ALD on Ru(0001) from RuOF4, in which the co-reactant changes", "Thermal ALD from RuOF4 and (CH3)2NNH2, in which the film or its face changes"], "conditions": "RuOF4 at 10 Pa for 2 s, then (CH3)2NNH2 at 100 Pa for 10 s, each followed by 5 s in vacuum.", "method": {"slab": "The slab was cut from the crystal at rev-vdW-DF2's lattice (a = 2.711, c = 4.276 Å), and is 6.4 Å thick, with its lowest 50% of atoms held.", "dft": "Plane-wave PAW DFT in our DFT code. Each adsorbed fragment and each step was calculated alone on a slab about 11 to 14 Å wide. Learned potentials proposed poses and paths, and rev-vdW-DF2 gave the structures and the adsorbates' harmonic vibrations. r²SCAN+rVV10, optB88-vdW and RPBE are single points on those. optB88-vdW is close kin to rev-vdW-DF2, so their agreement shows little. RPBE has no dispersion, and can leave a molecule unbound on those structures, which acts as a false barrier to its landing, so its kinetics means little for bulky precursors.", "network": "The steps were listed by rule: the loss of each ligand, the scissions of small fragments, chosen transfers of H and of ligands, and the ways to volatile products. A step outside that list may be faster. A metal complex or silane that any of our cycles doses is taken only in the pose in which it lands, even where a step makes it on the face. Some have a form that is lower by 0.2 to about 2 eV, so such a step can be far too slow. A larger ligand breaks down only by the one or two routes that a rough search with the learned potential PET-MAD found easiest, and takes H in one order. That choice matters: for one Ru precursor, adding other cycles' carbon fragments cut the growth 7 to 600 times, and the precursor's own deposition thousands of times.", "rates": "Harmonic transition-state theory, on the adsorbates' own modes less a saddle's lowest, with those under 50 cm⁻¹ raised to that, and ideal gases with their full entropy. There's no tunnelling, and equivalent paths count once. Diffusion and a molecule's landing in its adsorbed state are assumed to have no barrier. An atom joins or leaves a solid, with no barrier, as a bare adatom. On a flat face a lone one usually lies well above the solid, so the last ligand may leave more easily at a real step or island. A metal atom can also do so with one of the face's O, as at a kink, and in a further run with one halogen. Either can give etching, which may or may not be real. Where DFT's layers of a compound film's own elements, or of Al or Zn, gather into islands, atoms also pass straight between those and the solids, which can speed etching as well as growth, though a step's values are a lone adatom's. Other atoms first have to leave theirs.", "simulation": "Our own mean-field rate equations, with 15 sites a nm² and nothing fitted to measurements, ran from the clean face for up to 100 cycles. Residues can go on building up for thousands, so even a growth that isn't marked as still changing may later fall, or stop. By-products never return, one with a metal, Si or B but no C or H leaves no faster than its vapour pressure in that functional allows (where it isn't also a reactant, and the calculated solids and 100 Pa of O2 can make it up; RPBE's is often many powers of ten above the others', and can give false etching), and the face keeps its structure. In a cycle, residues stay on top and block the face, and a solid that their chemical potentials favour is only noted. The precursor was also run by itself, on the steps that all its cycles on this face share, and once more with its metal's carbides, nitrides, oxides and phosphides free to grow and one atomic layer of the film within reach. Any carbon of its own can also become graphite, with no barrier, in a third such run, and in no other. In those three its own O, and its N except on a nitride, are crowded as its other fragments are. No other solid has a surface of its own, so the model can miss the growth of an oxide that ends a real window. The cycles ended sooner only where they repeated exactly, or were very slow to integrate. Any others are marked as still changing if their deposit varied by over 5% plus 0.005 atoms a nm² in the last 30, unless they swing. A swing's mean can depend on the time steps. Bare foreign adatoms that are under 1e-20 a site name no solid, unless the face also holds islands of them, or bare carbon chains. A gas whose solids weren't calculated is assumed to have another halide's vapour pressure: RuF3 takes RhF3's, RuF4 takes RhF4's, RuOF3 takes MoOF3's, RuOF2 takes MoOF2's and RuOF takes MoOF's. In rev-vdW-DF2 at 300 °C, 37 pairs of one metal's like chlorides, bromides and iodides, of which at least one was under 100 Pa, differed by a mean 0.8 powers of ten (6% of the free energy of vaporisation), and Mo's and Rh's fluorides by up to 4.", "crowding": "A fragment's binding weakens as in DFT's layers of it, or of one with the same two or more atoms other than H, and steeply beyond the densest, which a small cell can make too sharp for a large ligand. Any other, and NH3, is raised by the layer's spreading pressure times its van der Waals footprint, and if it's volatile by at most its binding. Any attraction in DFT's layers is left out, unless single atoms gather into islands. A gas with a calculated vapour pressure counts as volatile above 1e-4 Pa, a sharp switch that can itself start or stop the growth. Only this cycle's own layers lend their curves, so another cycle on this face may crowd the same fragment differently. A molecule that may lie on top of the layer takes almost no room, so one that evaporates slowly can pile up past a layer. A metal complex's saddle is raised as its reactants are, and any other by the mean of its two sides. There are no hydrogen bonds between unlike species, so NH3 and H2O are hindered too much. In 5678 of our rev-vdW-DF2 calculations of a fragment or a saddle in a layer of another, made after this rule was chosen, the mean rise was 0.52 eV, and 0.80 eV by this rule, whose mean error was 0.50 eV (77% of the rises' mean size). 40% of those layers were of O, CO, Cl or F, and 75% on pure metals. A full layer can jam, since a step's products need their whole size in it, which can give a false lack of growth. Growth can be very sensitive to those sizes: making one residue 7% smaller cut one cycle's a hundredfold, and giving fragments that differ only in H their own sizes, in place of one, moved some onsets by over 200 K, in several functionals alike. The model also assumes that H crowds only H, that bare metal atoms crowd only each other, that a co-reactant's own O, N, halogen, Si, B, Al or Zn species crowd only each other (but for O beside a halide or oxide precursor), and that all the rest crowd each other. In DFT's layers those groups do crowd each other. The assumption stands in for a real layer's defects and for reactions on top of it, so the groups' amounts can add up to more than a real face holds. One further run has a single group. Where a layer was calculated in two cells, and its lone fragment binds more strongly in the wider one than in the narrower, that gain is left out, as is any smaller repulsion."}, "checks_against_measurements": ["This model missed our pass mark against published processes (70% of each outcome right, and temperatures within 50 K, better than guessing their median and 75% in order). So did an earlier version, whose cases guided its changes. It ran at its own doses, on flat faces, and is fitted to no case, but wasn't built blind to any. Growth counted, self-limited or not, at any temperature that the paper tried, unless one foreign solid stayed favoured. The figures are rev-vdW-DF2's. Its new cases are too few for a pass. Of 6 processes that grew the metal, it grew it in 3, but all of those are just old cases with one more dose. In 6 that grew an oxide or a nitride, it grew no metal, but nothing else either. For 7 precursors, its temperatures of decomposition were a mean 219 K from the published ones (42% of the absolute temperature; +162 K with its sign), or 120 K (23%; +40 K) if their carbon can become graphite, against 85 K for guessing their median. Many of the published ones are only upper bounds, and one is disputed. On the old cases, which are no test of the changes, it grew the metal in 19 of the 24 that did (RPBE in 4, and rev-vdW-DF2 in 2 if every adsorbate crowds every other), and wrongly in 3 of the 11 that didn't. It was off by 78 K (16%; +58 K) in 18 lowest reported temperatures of growth, against 47 K for guessing, and by 267 K (50%; +255 K) in 8 of decomposition, or 126 K (24%; +37 K) with graphite, against 86 K. Temperatures outside 50 to 650 °C count as those ends, and without graphite 9 of the 15 precursors didn't decompose below 650 °C. Most of the processes that grew the metal burn the ligands of Ru, Rh or Ir, and none confirms the model's growth from a chloride, or of a silicide or an aluminide.", "Against the tabulated enthalpies of 26 whole reactions of 12 precursors (halides, carbonyls and RuO₄), for each molecule of precursor, the mean absolute error was 1.57 eV (47% of the mean size) in rev-vdW-DF2, 1.59 (47%) in r²SCAN+rVV10, 1.94 (57%) in optB88-vdW and 1.76 (52%) in RPBE. Every one was too far uphill in every method, so the methods' spread doesn't show this error. VASP repeated three of them in all but RPBE, and was a further 0.05 to 0.36 eV uphill (2% to 13% of the error). In rev-vdW-DF2, 93 differences between them of over 0.3 eV (5.1 on average) were 15% off, and 95% had the right sign. So rev-vdW-DF2 missed our pass mark (0.5 eV and 15%). For 3 that burn two precursors' ligands, the mean absolute error was 5.53 eV (8.9% of the mean size) in rev-vdW-DF2, 4.46 (7.1%) in r²SCAN+rVV10, 5.67 (9.1%) in optB88-vdW and 4.88 (7.8%) in RPBE. So rev-vdW-DF2 missed our pass mark (the same).", "Against 15 barriers of small molecules on Ru, Rh, Ir and NiAl, derived from measurements (three are those of functionals that match molecular beams, one of them RPBE), the mean absolute error was 0.41 eV (46% of the mean size) in rev-vdW-DF2, 0.50 (55%) in r²SCAN+rVV10, 0.35 (39%) in optB88-vdW and 0.16 (18%) in RPBE. On average rev-vdW-DF2 put the 7 from the gas 0.56 eV (77%) too low, the 5 splittings on the surface 0.29 eV (31%) too low and the 3 recombinations 0.28 eV (22%) too high. In rev-vdW-DF2, 29 differences between them of over 0.2 eV (0.87 on average) were 58% off, and 86% had the right sign. So rev-vdW-DF2 missed our pass mark (0.2 eV and 25%, with differences under 50% off and 85% right in sign). RPBE met it. Trends between faces are barely tested. No measured case had a halogen, a precursor or a large ligand, or was on Mo or a silicide.", "Against 9 binding energies of H, O and small molecules on Ru, Rh and Ir, derived from measurements, the mean absolute error was 0.33 eV (29% of the mean size) in rev-vdW-DF2, 0.49 (43%) in r²SCAN+rVV10, 0.33 (29%) in optB88-vdW and 0.29 (25%) in RPBE. In rev-vdW-DF2, all of them were too strong. RPBE's error is mostly that of NH₃ and two alkanes, which it binds too weakly or not at all. In rev-vdW-DF2, 7 differences between them of over 0.2 eV (0.61 on average) were 25% off, and 100% had the right sign. So rev-vdW-DF2 missed our pass mark (0.2 eV and 25%, with differences under 50% off and 85% right in sign). Trends between faces are barely tested. No measured case had a halogen, a precursor or a large ligand, or was on Mo or a compound."], "this_network": {"fragments": 94, "steps": {"with a saddle": 179, "with no saddle on their lowest proposed path": 3, "dropped, since a fragment of theirs falls apart by itself": 1, "left out for want of a value": 1}, "layers": 17, "left_out": ["RuOF4* + H* → RuOF3* + HF*"]}, "how_steps_are_given": "Each functional's list is the reaction energy and the barrier (electronic, in eV), and log10 of the rate constant per second at 200, 300 and 400 °C. All are for the bare face, and count from reactants that lie apart, so crowding changes them. A rate is the constant times each reactant's coverage, and a landing's is for one site at its dose's pressure. The bonds and the prefactor are rev-vdW-DF2's, and the prefactor goes with the electronic barrier at 300 °C. The lists of fastest steps rank only scissions, chosen transfers and desorption, and not additions or most other reverse steps, which may be faster.", "cycle": {"simulation": "rev-vdW-DF2's at 600 °C", "outcome": "self-limited growth", "its last cycle's balance for each Ru atom, to two figures, without traces but with side reactions, which an endless supply of gas can make huge": "15 RuOF4(g) + 280000 (CH3)2NNH2(g) → Ru(s) + 8.6 RuF4(g) + 5.1 RuOF3(g) + 0.048 HN(CH3)2(g) + 1.9 CF2O(g) + 61 CH3NCH2(g) + 0.11 C2H4(g) + 0.23 C2H2(g) + 560000 HCN(g) + 0.88 CO(g) + 840000 H2(g) + 31 N2(g) + 3.4 O2(g) + 2.3 NH3(g) + 5.1 HF(g) + 0.28 F(g)", "doubt": "For its gases to leave at 600 °C, the model's crowding has to weaken their binding: RuOF3's by at least 1.1 eV and F's by at least 1.6 eV. On a real face they may stay, or react in another way.", "route": "One closed route along that cycle's net flows, for one unit of Ru. Others run beside it, so its net reaction needn't be the balance.", "net": {"reaction": "RuOF4(g) + (CH3)2NNH2(g) → Ru(s) + CF2O(g) + HCN(g) + 5/2 H2(g) + 1/2 N2(g) + 2 HF(g)", "electronic energy, and free energy at 200, 300 and 400 °C with each gas at 1 bar, in eV": {"rev-vdW-DF2": [-1.3, -5.21, -5.88, -6.56], "r²SCAN+rVV10": [-1.04, -4.95, -5.62, -6.3], "optB88-vdW": [-1.19, -5.1, -5.77, -6.45], "RPBE": [-1.5, -5.41, -6.08, -6.76]}, "agreement": "The functionals agree on the sign at 300 °C, where they differ by up to 0.46 eV, or 8% of its mean size.", "by_other_methods": {"about": "Enthalpy at 298 K, partly from measurement. The gases and the solid's free atoms are in each method, in Gaussians, with rev-vdW-DF2's vibrations. The atoms condense by their elements' measured enthalpies of sublimation (CRC Handbook, 2000), and a compound forms from its elements in rev-vdW-DF2. It has no spin–orbit coupling, whose lowering of a heavy atom would put deposition further downhill. No rate or simulation uses it. Against the tabulated enthalpies of 12 reductions of gaseous halides and oxides by H₂, the mean absolute error was 0.46 eV (20% of the mean size) in ωB97M-V, 0.55 (23%) in ωB97M(2) and 0.35 (15%) in CCSD(T). So ωB97M-V missed our pass mark (0.5 eV and 15%). On the 26 reactions by which the slabs' methods were checked, the mean absolute error was 0.72 eV (21% of the mean size) in ωB97M-V, 0.85 (25%) in ωB97M(2) and 0.32 (9.4%) in CCSD(T). On the 3 that burn ligands, the mean absolute error was 1.68 eV (2.7% of the mean size) in ωB97M-V, 1.68 (2.7%) in ωB97M(2) and 0.32 (2.1%) in CCSD(T) (on the 1 that gave a value). No scored case had Rh or Ir.", "enthalpy_at_25_°C_eV": {"CCSD(T)": -4.04, "ωB97M-V": -3.99, "ωB97M(2)": -3.23}}}, "doses": [{"dose": "RuOF4", "sum": "RuOF4(g) + C* → Ru(s) + CF2O(g) + 2 F*", "steps": [{"step": "RuOF4(g) → RuOF4*", "rev-vdW-DF2": [-4.61, 0.0, 3.8, 3.7, 3.7], "r²SCAN+rVV10": [-5.4, 0.0, 3.8, 3.7, 3.7], "optB88-vdW": [-4.69, 0.0, 3.8, 3.7, 3.7], "RPBE": [-2.98, 0.0, 3.8, 3.7, 3.7]}, {"step": "RuOF4* → RuOF3* + F*", "rev-vdW-DF2": [-0.41, 0.25, 10.8, 11.2, 11.5], "r²SCAN+rVV10": [-0.43, 0.31, 10.1, 10.7, 11.1], "optB88-vdW": [-0.43, 0.24, 10.8, 11.3, 11.6], "RPBE": [-0.56, 0.14, 11.9, 12.2, 12.4], "bonds_at_the_saddle": "Ru–F 2.35 Å", "log10_prefactor": 13.4}, {"step": "RuOF3* → RuF3* + O*", "rev-vdW-DF2": [-0.85, 0.36, 9.1, 9.8, 10.3], "r²SCAN+rVV10": [-0.84, 0.51, 7.6, 8.5, 9.2], "optB88-vdW": [-0.8, 0.38, 8.9, 9.6, 10.1], "RPBE": [-0.72, 0.46, 8.1, 8.9, 9.5], "bonds_at_the_saddle": "Ru–O 2.30 Å", "log10_prefactor": 13.0}, {"step": "RuF3* → RuF2* + F*", "rev-vdW-DF2": [0.01, 0.43, 8.9, 9.7, 10.3], "r²SCAN+rVV10": [0.03, 0.49, 8.4, 9.3, 9.9], "optB88-vdW": [0.03, 0.44, 8.9, 9.7, 10.2], "RPBE": [-0.04, 0.34, 10.0, 10.6, 11.0], "bonds_at_the_saddle": "Ru–F 2.99 Å", "log10_prefactor": 13.6}, {"step": "RuF2* → RuF* + F*", "rev-vdW-DF2": [-0.41, 0.16, 11.4, 11.7, 11.9], "r²SCAN+rVV10": [-0.42, 0.18, 11.1, 11.5, 11.7], "optB88-vdW": [-0.41, 0.15, 11.5, 11.7, 11.9], "RPBE": [-0.38, 0.15, 11.5, 11.8, 12.0], "bonds_at_the_saddle": "Ru–F 2.54 Å", "log10_prefactor": 13.1}, {"step": "RuF* → Ru* + F*", "rev-vdW-DF2": [0.7, 1.0, 3.1, 4.5], "r²SCAN+rVV10": [0.65, 1.07, 1.5, 3.4, 4.8], "optB88-vdW": [0.68, 1.09, 1.3, 3.3, 4.7], "RPBE": [0.92, 1.28, -0.8, 1.6, 3.2], "bonds_at_the_saddle": "Ru–F 2.66 Å", "log10_prefactor": 12.9}, {"step": "C* + F* → CF*", "rev-vdW-DF2": [0.33, 1.3, -1.1, 1.3, 3.0], "r²SCAN+rVV10": [0.53, 1.49, -3.1, -0.3, 1.6], "optB88-vdW": [0.36, 1.32, -1.3, 1.2, 2.9], "RPBE": [0.17, 1.22, -0.2, 2.1, 3.7], "bonds_at_the_saddle": "C–F 1.80 Å", "log10_prefactor": 12.8}, {"step": "CF* + F* → CF2*", "rev-vdW-DF2": [1.3, 1.38, -2.1, 0.4, 2.3], "r²SCAN+rVV10": [1.41, 1.51, -3.5, -0.7, 1.3], "optB88-vdW": [1.3, 1.38, -2.1, 0.5, 2.3], "RPBE": [1.23, 1.34, -1.7, 0.8, 2.6], "bonds_at_the_saddle": "F–C 1.75 Å", "log10_prefactor": 12.6}, {"step": "CF2* + O* → CF2O*", "rev-vdW-DF2": [0.56, 1.29, -0.7, 1.7, 3.4], "r²SCAN+rVV10": [0.62, 1.42, -2.1, 0.6, 2.5], "optB88-vdW": [0.55, 1.27, -0.4, 1.9, 3.6], "RPBE": [0.44, 1.17, 0.6, 2.8, 4.4], "bonds_at_the_saddle": "O–C 2.00 Å", "log10_prefactor": 13.1}, {"step": "CF2O* → CF2O(g)", "rev-vdW-DF2": [0.88, 0.88, 8.1, 9.6, 10.7], "r²SCAN+rVV10": [1.12, 1.12, 5.5, 7.5, 8.9], "optB88-vdW": [0.91, 0.91, 7.7, 9.3, 10.4], "RPBE": [-0.01, 0.0, 13.0, 13.1, 13.1], "log10_prefactor": 17.3}, {"step": "Ru* → Ru(s)", "reaction_energy_eV": {"rev-vdW-DF2": -1.34, "r²SCAN+rVV10": -1.37, "optB88-vdW": -1.26, "RPBE": -1.24}}]}, {"dose": "(CH3)2NNH2", "sum": "(CH3)2NNH2(g) + 2 F* → HCN(g) + 5/2 H2(g) + 1/2 N2(g) + 2 HF(g) + C*", "steps": [{"step": "(CH3)2NNH2(g) → (CH3)2NNH2*", "rev-vdW-DF2": [-1.81, 0.0, 5.0, 5.0, 4.9], "r²SCAN+rVV10": [-2.06, 0.0, 5.0, 5.0, 4.9], "optB88-vdW": [-1.81, 0.0, 5.0, 5.0, 4.9], "RPBE": [-0.49, 0.0, 4.5, 3.9, 3.4]}, {"step": "(CH3)2NNH2* → N(CH3)2* + NH2*", "rev-vdW-DF2": [-1.45, 0.34, 10.3, 10.8, 11.2], "r²SCAN+rVV10": [-1.55, 0.44, 9.3, 10.0, 10.4], "optB88-vdW": [-1.44, 0.3, 10.7, 11.2, 11.5], "RPBE": [-1.33, 0.34, 10.3, 10.8, 11.2], "bonds_at_the_saddle": "N–N 1.93 Å", "log10_prefactor": 13.8}, {"step": "N(CH3)2* → CH3NCH2* + H*", "rev-vdW-DF2": [-0.37, 0.41, 9.7, 10.3, 10.7], "r²SCAN+rVV10": [-0.37, 0.44, 9.4, 10.0, 10.5], "optB88-vdW": [-0.3, 0.49, 8.9, 9.6, 10.1], "RPBE": [-0.29, 0.46, 9.1, 9.8, 10.3], "bonds_at_the_saddle": "C–H 1.50 Å", "log10_prefactor": 13.9}, {"step": "CH3NCH2* → CH3NCH* + H*", "rev-vdW-DF2": [-0.51, 0.11, 13.0, 13.1, 13.1], "r²SCAN+rVV10": [-0.6, 0.05, 13.0, 13.1, 13.1], "optB88-vdW": [-0.42, 0.21, 12.1, 12.3, 12.4], "RPBE": [-0.47, 0.15, 12.7, 12.8, 12.9], "bonds_at_the_saddle": "C–H 1.48 Å", "log10_prefactor": 14.1}, {"step": "CH3NCH* → CH3NC* + H*", "rev-vdW-DF2": [0.06, 0.75, 7.0, 8.2, 9.0], "r²SCAN+rVV10": [-0.02, 0.71, 7.4, 8.5, 9.3], "optB88-vdW": [0.1, 0.79, 6.5, 7.8, 8.7], "RPBE": [0.01, 0.69, 7.6, 8.6, 9.4], "bonds_at_the_saddle": "C–H 1.48 Å", "log10_prefactor": 14.7}, {"step": "CH3NC* → CH2NC* + H*", "rev-vdW-DF2": [-0.01, 0.73, 6.1, 7.2, 8.0], "r²SCAN+rVV10": [-0.03, 0.73, 6.1, 7.2, 8.0], "optB88-vdW": [0.06, 0.83, 5.1, 6.4, 7.3], "RPBE": [0.08, 0.96, 3.7, 5.2, 6.3], "bonds_at_the_saddle": "C–H 1.62 Å", "log10_prefactor": 13.7}, {"step": "CH2NC* → CHNC* + H*", "rev-vdW-DF2": [-0.12, 0.43, 9.6, 10.1, 10.5], "r²SCAN+rVV10": [-0.27, 0.31, 10.8, 11.1, 11.3], "optB88-vdW": [0.0, 0.55, 8.3, 9.0, 9.6], "RPBE": [0.12, 0.65, 7.2, 8.1, 8.8], "bonds_at_the_saddle": "C–H 1.57 Å", "log10_prefactor": 13.8}, {"step": "CHNC* → CN* + CH*", "rev-vdW-DF2": [-0.89, 0.49, 8.6, 9.5, 10.1], "r²SCAN+rVV10": [-1.05, 0.51, 8.4, 9.3, 9.9], "optB88-vdW": [-0.93, 0.5, 8.5, 9.4, 10.0], "RPBE": [-0.91, 0.51, 8.4, 9.3, 9.9], "bonds_at_the_saddle": "N–C 1.80 Å", "log10_prefactor": 13.8}, {"step": "NH2* → NH* + H*", "rev-vdW-DF2": [-0.68, 0.69, 7.2, 8.2, 9.0], "r²SCAN+rVV10": [-0.77, 0.69, 7.2, 8.2, 9.0], "optB88-vdW": [-0.62, 0.75, 6.6, 7.7, 8.5], "RPBE": [-0.55, 0.79, 6.1, 7.3, 8.2], "bonds_at_the_saddle": "N–H 1.36 Å", "log10_prefactor": 14.3}, {"step": "CH* → C* + H*", "rev-vdW-DF2": [0.05, 0.84, 5.2, 6.6, 7.6], "r²SCAN+rVV10": [-0.04, 0.82, 5.4, 6.8, 7.8], "optB88-vdW": [0.11, 0.9, 4.6, 6.1, 7.2], "RPBE": [0.12, 0.9, 4.7, 6.2, 7.2], "bonds_at_the_saddle": "C–H 1.62 Å", "log10_prefactor": 14.1}, {"step": "NH* → H* + N*", "rev-vdW-DF2": [-0.18, 1.07, 3.3, 5.1, 6.3], "r²SCAN+rVV10": [-0.25, 1.1, 3.0, 4.8, 6.1], "optB88-vdW": [-0.13, 1.12, 2.9, 4.7, 6.0], "RPBE": [-0.15, 1.09, 3.2, 5.0, 6.2], "bonds_at_the_saddle": "N–H 1.44 Å", "log10_prefactor": 14.5}, {"step": "CN* + H* → HCN*", "rev-vdW-DF2": [0.1, 0.85, 4.3, 5.9, 7.0], "r²SCAN+rVV10": [0.2, 0.9, 3.7, 5.4, 6.6], "optB88-vdW": [0.11, 0.86, 4.2, 5.8, 6.9], "RPBE": [0.16, 0.84, 4.4, 6.0, 7.1], "bonds_at_the_saddle": "C–H 1.47 Å", "log10_prefactor": 13.4}, {"step": "HCN* → HCN(g)", "rev-vdW-DF2": [2.05, 2.05, -4.6, -0.9, 1.7], "r²SCAN+rVV10": [2.3, 2.3, -7.3, -3.1, -0.2], "optB88-vdW": [1.86, 1.86, -2.7, 0.7, 3.1], "RPBE": [1.21, 1.21, 4.3, 6.4, 8.0], "log10_prefactor": 17.1}, {"step": "F* + H* → HF*", "times": "2", "rev-vdW-DF2": [0.79, 1.14, 1.8, 3.9, 5.3], "r²SCAN+rVV10": [0.95, 1.31, 0.1, 2.4, 4.1], "optB88-vdW": [0.78, 1.16, 1.6, 3.7, 5.2], "RPBE": [0.57, 1.05, 2.9, 4.7, 6.1], "bonds_at_the_saddle": "F–H 1.29 Å", "log10_prefactor": 13.9}, {"step": "HF* → HF(g)", "times": "2", "rev-vdW-DF2": [0.22, 0.22, 11.9, 12.2, 12.3], "r²SCAN+rVV10": [0.33, 0.33, 10.7, 11.2, 11.5], "optB88-vdW": [0.23, 0.23, 11.7, 12.0, 12.2], "RPBE": [-0.04, 0.0, 13.0, 13.1, 13.1], "log10_prefactor": 14.1}, {"step": "2 H* → H2*", "times": "5/2", "rev-vdW-DF2": [0.71, 0.75, 5.9, 7.5, 8.5], "r²SCAN+rVV10": [0.77, 0.79, 5.4, 7.0, 8.2], "optB88-vdW": [0.67, 0.72, 6.4, 7.9, 8.9], "RPBE": [0.66, 0.7, 6.5, 7.9, 9.0], "bonds_at_the_saddle": "H–H 1.18 Å", "log10_prefactor": 14.1}, {"step": "H2* → H2(g)", "times": "5/2", "rev-vdW-DF2": [0.52, 0.52, 9.1, 9.9, 10.5], "r²SCAN+rVV10": [0.69, 0.69, 7.3, 8.5, 9.3], "optB88-vdW": [0.44, 0.44, 9.9, 10.6, 11.1], "RPBE": [0.28, 0.28, 11.6, 12.0, 12.3], "log10_prefactor": 14.5}, {"step": "2 N* → N2*", "times": "1/2", "rev-vdW-DF2": [1.69, 3.12, -19.0, -13.3, -9.2], "r²SCAN+rVV10": [1.9, 3.36, -21.5, -15.3, -11.0], "optB88-vdW": [1.57, 3.12, -19.1, -13.3, -9.2], "RPBE": [1.19, 3.02, -18.0, -12.4, -8.5], "bonds_at_the_saddle": "N–N 1.67 Å", "log10_prefactor": 14.2}, {"step": "N2* → N2(g)", "times": "1/2", "rev-vdW-DF2": [0.74, 0.74, 8.0, 9.2, 10.1], "r²SCAN+rVV10": [0.84, 0.84, 7.0, 8.4, 9.3], "optB88-vdW": [0.73, 0.73, 8.1, 9.3, 10.2], "RPBE": [0.31, 0.31, 12.6, 13.0, 13.1], "log10_prefactor": 15.8}]}]}, "competing_reactions": {"fastest_steps_of_each_reactant_and_ligand": {"RuOF4*": [{"step": "RuOF4* → RuF4* + O*", "rev-vdW-DF2": [-0.75, 0.06, 12.2, 12.3, 12.3], "r²SCAN+rVV10": [-0.9, 0.02, 12.5, 12.6, 12.6], "optB88-vdW": [-0.83, 0.05, 12.3, 12.4, 12.4], "RPBE": [-0.64, 0.04, 12.3, 12.4, 12.5], "bonds_at_the_saddle": "Ru–O 2.46 Å", "log10_prefactor": 12.8}, {"step": "RuOF4* → RuOF3* + F*", "values": "as above"}, {"step": "RuOF4* → RuOF4(g)", "rev-vdW-DF2": [4.61, 4.61, -31.1, -22.7, -16.8], "r²SCAN+rVV10": [5.4, 5.4, -39.6, -29.7, -22.7], "optB88-vdW": [4.69, 4.69, -32.0, -23.4, -17.4], "RPBE": [2.98, 2.98, -13.8, -8.4, -4.6], "log10_prefactor": 17.8}], "(CH3)2NNH2*": [{"step": "(CH3)2NNH2* → N(CH3)2* + NH2*", "values": "as above"}, {"step": "(CH3)2NNH2* → CH3N(CH2)NH2* + H*", "rev-vdW-DF2": [-0.5, 0.55, 8.1, 8.9, 9.5], "r²SCAN+rVV10": [-0.57, 0.54, 8.2, 9.0, 9.5], "optB88-vdW": [-0.39, 0.66, 7.0, 7.9, 8.6], "RPBE": [-0.31, 0.7, 6.5, 7.6, 8.3], "bonds_at_the_saddle": "C–H 1.45 Å", "log10_prefactor": 13.7}, {"step": "(CH3)2NNH2* → (CH3)2NNH2(g)", "rev-vdW-DF2": [1.81, 1.81, -0.5, 2.6, 4.8], "r²SCAN+rVV10": [2.06, 2.06, -3.3, 0.4, 2.9], "optB88-vdW": [1.81, 1.81, -0.5, 2.6, 4.8], "RPBE": [0.49, 0.49, 13.0, 13.1, 13.1], "log10_prefactor": 18.5}]}, "the_precursor_alone": {"about": "One dose and purge of the precursor on the clean face at 400 °C, in rev-vdW-DF2's simulation.", "gases_given_off_less_taken_up_per_nm2": {"RuOF4(g)": -13, "RuF4(g)": 11, "RuOF3(g)": 1.0, "O2(g)": 0.063}, "left_on_each_nm2": {"F*": 4.1}, "doubt": "For its gases to leave at 400 °C, the model's crowding has to weaken their binding: RuF4's by at least 1.4 eV and RuOF3's by at least 1.8 eV. On a real face they may stay, or react in another way.", "one_of_its_routes": "RuOF4(g) → RuF4(g) + O*", "steps": [{"step": "RuOF4(g) → RuOF4*", "values": "as above"}, {"step": "RuOF4* → RuF4* + O*", "values": "as above"}, {"step": "RuF4* → RuF4(g)", "rev-vdW-DF2": [4.07, 4.07, -24.4, -17.0, -11.8], "r²SCAN+rVV10": [4.28, 4.28, -26.6, -18.8, -13.4], "optB88-vdW": [4.19, 4.19, -25.6, -18.0, -12.7], "RPBE": [2.42, 2.42, -6.8, -2.5, 0.6], "log10_prefactor": 18.8}]}, "by_thermodynamics": {"about": "Each reactant's most favourable overall reaction by itself or with the film, whatever its rate, among the calculated solids and this network's gases, by rev-vdW-DF2's free energy at 300 °C.", "RuOF4": {"reaction": "1/2 Ru(s) + RuOF4(g) → 1/2 RuO2(s) + RuF4(g)", "electronic energy, and free energy at 200, 300 and 400 °C with each gas at 1 bar, in eV": {"rev-vdW-DF2": [0.01, -0.09, -0.11, -0.13], "r²SCAN+rVV10": [-0.68, -0.78, -0.8, -0.82], "optB88-vdW": [-0.16, -0.26, -0.28, -0.3], "RPBE": [0.09, -0.01, -0.03, -0.05]}, "agreement": "The functionals agree on the sign at 300 °C, where they differ by up to 0.77 eV, or 252% of its mean size."}, "(CH3)2NNH2": {"reaction": "(CH3)2NNH2(g) → N2(g) + 2 CH4(g)", "electronic energy, and free energy at 200, 300 and 400 °C with each gas at 1 bar, in eV": {"rev-vdW-DF2": [-1.71, -3.26, -3.54, -3.81], "r²SCAN+rVV10": [-1.76, -3.32, -3.59, -3.87], "optB88-vdW": [-1.83, -3.38, -3.66, -3.94], "RPBE": [-2.3, -3.86, -4.13, -4.41]}, "agreement": "The functionals agree on the sign at 300 °C, where they differ by up to 0.59 eV, or 16% of its mean size."}}, "decomposition_in_the_gas": {"method": "Single points in Gaussian bases in our DFT code, on PBE0-D3(BJ) structures, for the single steps that a search with the learned potential OrbMol-v2 found likeliest. Saddles have transition-state theory's rates, and bonds that break without one a ceiling, from rejoining at every collision. The rates are for 10 Pa of the vapour in 100 Pa of N2, and are forward ones alone, so less is lost where the products rejoin. Surfaces, chains and routes of several steps aren't counted, and can be far faster. Against 5 measured rates of silanes' and aluminium alkyls' eliminations at high pressure, the rates were off by a mean factor of 18.1 in ωB97M-V, 19.8 in PBE0-D3(BJ) and 86.0 in r²SCAN-D4. As free-energy barriers, in ωB97M-V, 8 differences between them of over 0.2 eV (0.68 on average) were 29% off, and 100% had the right sign. So ωB97M-V missed our pass mark (tenfold, with differences under 50% off and 85% right in sign). No transition metal's rate was checked, nor the slowing at low pressure. These rates aren't in the simulation.", "RuOF4": {"fastest_at_400_°C": "RuOF4 → RuOF3 + F", "log10 of a ceiling on the calculated channels' forward rate per second at 200, 300 and 400 °C": {"ωB97M-V": [-12.8, -8.1, -4.8], "PBE0-D3(BJ)": [-13.3, -8.5, -5.2], "r²SCAN-D4": [-17.9, -12.1, -8.2], "ωB97M(2)": [-15.1, -9.9, -6.4], "CCSD(T)": [-14.0, -9.0, -5.7]}}, "(CH3)2NNH2": {"fastest_at_400_°C": "(CH3)2NNH2 → N(CH3)2 + NH2", "log10 of a ceiling on the calculated channels' forward rate per second at 200, 300 and 400 °C": {"ωB97M-V": [-9.6, -4.9, -1.7], "PBE0-D3(BJ)": [-8.5, -4.0, -1.1], "r²SCAN-D4": [-6.3, -2.5, 0.1], "ωB97M(2)": [-10.2, -5.3, -2.0], "CCSD(T)": [-9.4, -4.7, -1.6]}}}}, "simulated_growth": {"about": "Simulated every 25 °C. Growth is the metal's atoms a nm² in the last cycle, and counts from 0.15. It's unlimited, as in chemical vapour deposition, if it's over 30 or if a dose of the precursor by itself still deposits over a quarter as much after 200 to 1,900 s of it, on the shared steps, which lack any traps or routes that this cycle's add. That deposit may then still be changing, by tenfold or more. What one reactant deposits otherwise is named at about that share, and etching is a net loss of the metal. Such rates assume an endless supply of gas. Self-limited growth needn't be saturated, since the cycle may clear the residues that stop a reactant by itself. A window is where growth is self-limited, the metal's share of the deposit is within 9 at.% of the film's, the precursor doesn't go on depositing with its residues, and no foreign solid is named. One is named only if it's favoured at the end of every dose (in unlimited growth, of the precursor's), among the elements and the incomplete set of compounds, nearly all binary, that were calculated. The face also has to hold over one atom a nm² of each of its foreign elements, even if only in whole ligands, so a solid may be favoured within a window too. Of several, the one that gains most for each of its atoms is named, though another may be more stable. Where the cycles swing, and no solid passes that test in all of them, one that passes it in over half of them is named. All four functionals put every checked deposition from a halide, a carbonyl or RuO4 too far uphill, by about half of its enthalpy's mean size, so a lack of growth, or etching, may be false even where they agree.", "doubt": "RuF4 (which is assumed to be as volatile as RhF4) leaves as fast as its vapour pressure in the model allows at 100 °C in rev-vdW-DF2; 150 to 175 °C in r²SCAN+rVV10. That rate is an upper bound, and the pressure can be several powers of ten off, so any etching, onset or end of growth there is unsure. Up to 400 °C the film is etched as RuOF3 (which is assumed to be as volatile as MoOF3) in only some functionals (350 to 400 °C in RPBE), so that may be their error.", "rev-vdW-DF2": {"outcomes": {"50 to 425 °C": "no growth of Ru, with solid RuO2 favoured", "450 to 575 °C": "no growth of Ru", "600 to 650 °C": "self-limited growth"}, "°C": [100, 150, 200, 250, 300, 350, 400], "Ru in a cycle": [0, 0, 0, 0, 0, 0, 0], "Ru from the precursor alone": [0, 0, 0, 0, 0, 0, 0]}, "r²SCAN+rVV10": {"outcomes": {"50 to 75 °C": "no growth of Ru", "100 to 575 °C": "no growth of Ru, with solid RuO2 favoured", "600 to 650 °C": "self-limited growth"}, "°C": [100, 150, 200, 250, 300, 350, 400], "Ru in a cycle": [0, 0, 0, 0, 0, 0, 0], "Ru from the precursor alone": [0, 0, 0, 0, 0, 0, 0]}, "optB88-vdW": {"outcomes": {"50 °C": "no growth of Ru", "75 to 425 °C": "no growth of Ru, with solid RuO2 favoured", "450 to 550 °C": "no growth of Ru", "575 to 650 °C": "self-limited growth"}, "°C": [100, 150, 200, 250, 300, 350, 400], "Ru in a cycle": [0, 0, 0, 0, 0, 0, 0], "Ru from the precursor alone": [0, 0, 0, 0, 0, 0, 0]}, "RPBE": {"outcomes": {"50 to 325 °C": "no growth of Ru, with solid RuO2 favoured", "350 to 650 °C": "etching"}, "°C": [100, 150, 200, 250, 300, 350, 400], "Ru in a cycle": [0, 0, 0, 0, 0, -1.2, -1.6], "Ru from the precursor alone": [0, 0, 0, 0, 0, -0.017, -1.6], "at_325_°C_where_the_cycles_give_no_growth": {"left_on_each_nm2": {"F*": 7.7, "O*": 5.6}}}, "rev-vdW-DF2, if every adsorbate crowds every other": {"50 to 425 °C": "no growth of Ru, with solid RuO2 favoured", "450 to 575 °C": "no growth of Ru", "600 to 650 °C": "self-limited growth"}, "rev-vdW-DF2, if a metal atom can join or leave the film with one halogen, as at a kink": {"50 to 400 °C": "no growth of Ru, with solid RuO2 favoured", "425 °C": "etching, with solid RuO2 favoured", "450 to 475 °C": "self-limited growth", "500 °C": "no growth of Ru", "525 to 650 °C": "etching"}}, "one_simulated_cycle": {"about": "Cycle 4 of rev-vdW-DF2's simulation at 600 °C, on each nm². Only the largest amounts are given.", "doses": [{"dose": "RuOF4", "gases_given_off_less_taken_up": {"RuOF4(g)": -30, "RuF4(g)": 17, "RuOF3(g)": 10, "O2(g)": 7.0, "CF2O(g)": 3.8, "CO(g)": 0.71, "F(g)": 0.54}, "left_after_its_purge": {"F*": 13, "N*": 3.8, "O*": 1.3}}, {"dose": "(CH3)2NNH2", "gases_given_off_less_taken_up": {"H2(g)": 1700000, "HCN(g)": 1200000, "(CH3)2NNH2(g)": -570000, "CH3NCH2(g)": 120, "N2(g)": 64, "HF(g)": 10, "NH3(g)": 4.7}, "left_after_its_purge": {"N*": 4.0, "C*": 3.6, "C2*": 0.42}}]}, "simulated_window_up_to_400_°C": {"rev-vdW-DF2": "none", "r²SCAN+rVV10": "none", "optB88-vdW": "none", "RPBE": "none", "agreement": "No functional has one.", "rev-vdW-DF2, if every adsorbate crowds every other": "none", "rev-vdW-DF2, if the steps whose tops weren't found have no barrier": "none", "rev-vdW-DF2, if a metal atom can join or leave the film with one halogen, as at a kink": "none", "solids_within_a_cycle": "At 600 °C rev-vdW-DF2 favours solid RuO2 after RuOF4, by 0.22 eV an atom; and C after (CH3)2NNH2, by 0.53 eV an atom. The model keeps such atoms on top, for another dose to remove, so a real film may be less pure, or that solid."}}